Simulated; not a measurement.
{"title": "Hydrogen abstraction by a radical, on α-cristobalite SiO₂(101) with 4.9 single silanols per nm²: first SiH(NMe₂)₃ binds at O–H and loses NMe₂ as HNMe₂; and in this step the radical NH₂ takes a hydrogen from the grafted group's central atom", "sort": "hydrogen abstraction by a radical", "process": "Steps of this sort occur in a plasma's half-cycle of atomic layer deposition. These molecules and this surface are one of many combinations that were calculated for comparison, and need not be a working process.", "equation": "O–SiH(NMe₂)₂* + NH₂ → O–Si(NMe₂)₂* + NH₃", "notation": "A star marks what is bound to the surface. The atoms before a grafted atom count the surface's hydrogens that its ligands have taken, and it may be bonded to more. NMe₂ is dimethylamido.", "surface": "α-cristobalite SiO₂(101) with 4.9 single silanols per nm², carrying the product of O–H* + SiH(NMe₂)₃ → O–SiH(NMe₂)₂* + HNMe₂. Its Si atom is bonded to one O of the face's own", "molecules": ["SiH(NMe₂)₃, tris(dimethylamino)silane (3DMAS)", "NH₂, amino radical"], "series": [{"series": "on several surfaces: first SiH(NMe₂)₃ binds at X–H and loses NMe₂ as HNMe₂; and in this step the radical NH₂ takes a hydrogen from the grafted group's central atom", "what_changes": "the surface", "here": "α-cristobalite SiO₂(101) with 4.9 single silanols per nm²"}, {"series": "on α-cristobalite SiO₂(101) with 4.9 single silanols per nm²: first SiH(NMe₂)₃ binds at O–H and loses NMe₂ as HNMe₂; and in this step the radical R takes a hydrogen from the grafted group's central atom", "what_changes": "the radical R", "here": "NH₂"}], "method": {"slab": "The slab was cut from the bulk crystal, with two sheets of tetrahedra. Its lowest layers are held at the bulk's places, and their cut bonds are capped with H. Its top was annealed with the learned potential PET-MAD-S 1.6, and r²SCAN+rVV10 then chose among several forms. The cell has r²SCAN+rVV10's own lattice constants. For this record DFT relaxed all but the 40 held atoms of the slab's 131 (Si₃₃C₄H₂₈N₂O₆₄), in a periodic cell of 12.86 by 12.86 Å at 99° (1.63 nm²) that is 25 Å high. Any DFT that went into making the slab beforehand, as for its lattice constants, was done in our DFT code, another plane-wave PAW code.", "dft": "Plane-wave PAW DFT in VASP 6.6.1, with a cutoff of 500 eV, the Γ point alone, Gaussian smearing of 0.01 eV and a dipole correction. Each gas is one molecule in a box, at the same cutoff. The PAW datasets are VASP's C_GW_new, H_GW, N_GW_new, O_GW_new and Si, whose projectors are applied in real space on slabs. Structures were converged on r²SCAN+rVV10's own forces, to 0.03 eV/Å unless a doubt says otherwise, by our optimiser, in which a learned potential only chooses the next point. Each energy is then a single point from a fresh start, with its total moment held at a whole number. Where a closed shell on a slab had orbitals that polarise easily, or a narrow gap, a start with opposed moments was tried too, and a triplet if that won, if the gap was narrow or, in r²SCAN+rVV10, if one atom had filled and empty levels close together. A molecule with a small gap was tried at other total moments. Other methods began from r²SCAN+rVV10's moments, and on a slab kept an open shell's total. The lowest state is given, and that search can miss a lower one. The values in HSE06-D3(BJ), rev-vdW-DF2 and RPBE are such single points on r²SCAN+rVV10's structures, and not those methods' own minima or saddles. RPBE has no dispersion term, so can put a state that dispersion binds, as it does a large adsorbed molecule, far too high. Short launches in RPBE start each run, seed its spins, and print the charges of r²SCAN+rVV10's orbitals, which they then hold still. Their energies and forces, of which VASP can warn, aren't used.", "search": "The radical was set down by rule at the most open site, and the path was sought in DFT from there, with no wider search. Each saddle has a negative curvature in DFT, and was followed down on both sides. Another path, or another reaction altogether, may exist.", "clusters": "A value “on a cluster” is the slab's in HSE06-D3(BJ), plus the named method's less HSE06-D3(BJ)'s on H8N3OSi, which is cut from each structure around the reacting atoms, with H on its 5 cut bonds. A gas is its own cluster. Those runs are PySCF's, all-electron and scalar-relativistic (X2C), with density fitting and no counterpoise correction. The functionals are in x2c-TZVPPall with added diffuse functions, and the VV10 and rVV10 terms are evaluated on densities that were converged without them. CCSD(T) is on restricted Hartree–Fock orbitals in x2c-TZVPPall, with a frozen core, and without the empty natural orbitals that MP2 and HSE06 hardly fill. MP2 adds those orbitals and the step to x2c-QZVPPall with diffuse functions, without extrapolating. Whatever the cluster leaves out, such as most of a molecule's binding by dispersion, stays the hybrid's. As a test of the cut, the change from r²SCAN+rVV10 to HSE06-D3(BJ) in the reaction energy differs by 0.00 eV between cluster and slab, or 0% of that value. In six other cases, ωB97M-V's values on a cluster lay a mean 0.07 eV (6%) from its values on the whole slab in our DFT code, mostly binding more, and 0.19 eV (25%) for one adsorption.", "zero_point_terms": "They are harmonic, from the vibrations of 8 atoms at and around the reacting bonds, with all the others held. Each is for r²SCAN+rVV10's own states, and needn't suit a method whose value is between others. DFT's are from central differences of 0.03 Å, which soften the turning of an X–H, so that a free H₂'s or HF's reads up to about 200i cm⁻¹. "}, "known_errors": ["This sort of step hasn't been checked against measurements. Where 17 of our saddles' energies from the gas were set against experiments, mostly for small molecules on silicon and metals, r²SCAN+rVV10 was off by 0.38 eV on average (70% of their mean size), and too low in 16. On the same structures the error was 0.30 eV (55%) in rev-vdW-DF2, 0.28 eV (51%) in RPBE. These checks, and any counts of repeated searches, are from calculations in our DFT code, another code. On our DFT code's structures for 81 cases, VASP's barriers and energies differed from that code's by a mean 0.016 eV in r²SCAN+rVV10 (1.4% of their mean size), by 0.009 eV or less in HSE06-D3(BJ) and RPBE (under 1%), and by 0.031 eV in rev-vdW-DF2 (3%). In the 38 quickest of 64 cases that were repeated whole, r²SCAN+rVV10's values differed by a median 0.013 eV (1%). But three of those searches ended with another path or site, and had values up to fourfold, or 1.5 eV, apart.", "In our DFT code, a finer k-mesh moved barriers and reaction energies by under 0.01 eV on average (under 1%), and by 0.17 eV at most.", "Energies are electronic ones, extrapolated to no smearing, with no zero-point, thermal or entropy terms and no spin–orbit coupling. They hold for this slab and coverage, and the slab's size wasn't varied for this case."], "doubts": ["Some of these results are doubtful; see the notes after them."], "reacting_bonds": {"site_and_mechanism": "from a SiH bonded to two N and one O", "bonds_to_form": ["N132–H113"], "bonds_to_break": ["Si112–H113"]}, "outcome": "One saddle was found on the path. The path's largest rise is from the path's end to the products apart.", "values": [{"quantity": "barrier", "definition": "The energy of the saddle less that of the path's start.", "eV": {"r²SCAN+rVV10": 0.03, "CCSD(T) on a cluster": 0.2, "HSE06-D3(BJ)": 0.05, "rev-vdW-DF2": -0.06, "RPBE": -0.01, "ωB97M-V on a cluster": 0.18}, "agreement": "The slab's 3 methods with dispersion disagree on the sign, and span 0.11 eV.", "zero_point_term_to_add_eV": {"r²SCAN+rVV10": -0.02}}, {"quantity": "saddle's energy from the gas", "definition": "The energy of the saddle less that of the reactants apart. It's negative where the saddle lies below the gas's level.", "eV": {"r²SCAN+rVV10": -0.32, "CCSD(T) on a cluster": -0.07, "HSE06-D3(BJ)": -0.28, "rev-vdW-DF2": -0.45, "RPBE": -0.23, "ωB97M-V on a cluster": -0.13}, "agreement": "The slab's 3 methods with dispersion agree on the sign, and span 0.17 eV, or 53% of r²SCAN+rVV10's value. RPBE, without dispersion, has the same sign as r²SCAN+rVV10.", "zero_point_term_to_add_eV": {"r²SCAN+rVV10": 0.07}}, {"quantity": "reverse barrier", "definition": "The energy of the saddle less that of the path's end.", "eV": {"r²SCAN+rVV10": 0.94, "CCSD(T) on a cluster": 1.03, "HSE06-D3(BJ)": 1.02, "rev-vdW-DF2": 0.95, "RPBE": 0.81, "ωB97M-V on a cluster": 1.0}, "agreement": "The slab's 3 methods with dispersion span 0.08 eV, or 9% of r²SCAN+rVV10's value.", "zero_point_term_to_add_eV": {"r²SCAN+rVV10": -0.19}}, {"quantity": "largest rise", "definition": "Each method's own largest rise from one state to a later one, between the reactants and the products, among the states that it calculated. In r²SCAN+rVV10 it's from the path's end to the products apart.", "eV": {"r²SCAN+rVV10": 0.59, "CCSD(T) on a cluster": 0.55, "HSE06-D3(BJ)": 0.58, "rev-vdW-DF2": 0.55, "RPBE": 0.23, "ωB97M-V on a cluster": 0.54}, "agreement": "The slab's 3 methods with dispersion span 0.04 eV, or 7% of r²SCAN+rVV10's value.", "zero_point_term_to_add_eV": {"r²SCAN+rVV10": -0.1}}, {"quantity": "adsorption energy", "definition": "The energy of the path's start less that of the reactants apart. It's negative where the gas binds, before it reacts. That state is only where the aimed path led, and no other place was searched.", "eV": {"r²SCAN+rVV10": -0.35, "CCSD(T) on a cluster": -0.28, "HSE06-D3(BJ)": -0.33, "rev-vdW-DF2": -0.39, "RPBE": -0.21, "ωB97M-V on a cluster": -0.31}, "agreement": "The slab's 3 methods with dispersion agree on the sign, and span 0.06 eV, or 17% of r²SCAN+rVV10's value. RPBE, without dispersion, has the same sign as r²SCAN+rVV10.", "zero_point_term_to_add_eV": {"r²SCAN+rVV10": 0.09}}, {"quantity": "reaction energy", "definition": "The energy of the products apart less that of the reactants apart. It's negative where the step releases energy. The surface after was relaxed from this path's end, and may not be in its lowest form.", "eV": {"r²SCAN+rVV10": -0.68, "CCSD(T) on a cluster": -0.56, "HSE06-D3(BJ)": -0.73, "rev-vdW-DF2": -0.85, "RPBE": -0.8, "ωB97M-V on a cluster": -0.59}, "agreement": "The slab's 3 methods with dispersion agree on the sign, and span 0.17 eV, or 25% of r²SCAN+rVV10's value. RPBE, without dispersion, has the same sign as r²SCAN+rVV10.", "zero_point_term_to_add_eV": {"r²SCAN+rVV10": 0.16}}, {"quantity": "reaction energy before anything leaves", "definition": "The energy of the path's end less that of the reactants apart.", "eV": {"r²SCAN+rVV10": -1.26, "CCSD(T) on a cluster": -1.11, "HSE06-D3(BJ)": -1.31, "rev-vdW-DF2": -1.4, "RPBE": -1.03, "ωB97M-V on a cluster": -1.13}, "agreement": "The slab's 3 methods with dispersion agree on the sign, and span 0.14 eV, or 11% of r²SCAN+rVV10's value. RPBE, without dispersion, has the same sign as r²SCAN+rVV10.", "zero_point_term_to_add_eV": {"r²SCAN+rVV10": 0.26}}, {"quantity": "desorption energy of what leaves", "definition": "The energy of the products apart less that of the path's end. It includes the surface's relaxation afterwards, and no barrier to it was searched for.", "eV": {"r²SCAN+rVV10": 0.59, "CCSD(T) on a cluster": 0.55, "HSE06-D3(BJ)": 0.58, "rev-vdW-DF2": 0.55, "RPBE": 0.23, "ωB97M-V on a cluster": 0.54}, "agreement": "The slab's 3 methods with dispersion agree on the sign, and span 0.04 eV, or 7% of r²SCAN+rVV10's value. RPBE, without dispersion, has the same sign as r²SCAN+rVV10.", "zero_point_term_to_add_eV": {"r²SCAN+rVV10": -0.1}}], "rate_constants": {"about": "log₁₀ of rates in s⁻¹ over one saddle at one site, by harmonic transition-state theory. Each takes its method's energies, and r²SCAN+rVV10's quantum vibrations of the atoms that the zero-point terms cover, with those under 50 cm⁻¹ raised to that. The spread is that of the methods with dispersion. It isn't the whole error, since tunnelling, other paths, anharmonic motion and the other atoms' entropy are left out. None is given where a barrier is too low for the theory, or from a molecule that the method binds by under 3kT. They haven't been checked against measurements, and aren't rates of growth or etching.", "tables": [{"of": "From the gas over the saddle. It's for a free site and an ideal gas at 1 Torr, and holds while adsorbed molecules mostly desorb again. None is given where they would mostly fill the site.", "rates": [{"celsius": 100, "log10_per_second": {"r²SCAN+rVV10": null, "CCSD(T) on a cluster": 2.4, "HSE06-D3(BJ)": null, "rev-vdW-DF2": null, "RPBE": 4.5, "ωB97M-V on a cluster": 3.3}}, {"celsius": 200, "log10_per_second": {"r²SCAN+rVV10": 5.0, "CCSD(T) on a cluster": 2.4, "HSE06-D3(BJ)": 4.6, "rev-vdW-DF2": null, "RPBE": 4.0, "ωB97M-V on a cluster": 3.1}}, {"celsius": 300, "log10_per_second": {"r²SCAN+rVV10": 4.6, "CCSD(T) on a cluster": 2.4, "HSE06-D3(BJ)": 4.2, "rev-vdW-DF2": null, "RPBE": 3.7, "ωB97M-V on a cluster": 2.9}}, {"celsius": 400, "log10_per_second": {"r²SCAN+rVV10": 4.3, "CCSD(T) on a cluster": 2.4, "HSE06-D3(BJ)": 4.0, "rev-vdW-DF2": null, "RPBE": 3.6, "ωB97M-V on a cluster": 2.9}}]}, {"of": "From the path's start over the saddle. The molecule can desorb instead, so this doesn't rank gases by how readily they react. Another stretch of the step rises by more than this barrier, so the whole step can be slower.", "rates": [{"celsius": 100, "log10_per_second": {"r²SCAN+rVV10": null, "CCSD(T) on a cluster": 9.8, "HSE06-D3(BJ)": 11.8, "rev-vdW-DF2": null, "RPBE": null, "ωB97M-V on a cluster": 10.1}}, {"celsius": 200, "log10_per_second": {"r²SCAN+rVV10": null, "CCSD(T) on a cluster": 10.3, "HSE06-D3(BJ)": 11.9, "rev-vdW-DF2": null, "RPBE": null, "ωB97M-V on a cluster": 10.6}}, {"celsius": 300, "log10_per_second": {"r²SCAN+rVV10": null, "CCSD(T) on a cluster": 10.6, "HSE06-D3(BJ)": 11.9, "rev-vdW-DF2": null, "RPBE": null, "ωB97M-V on a cluster": 10.8}}, {"celsius": 400, "log10_per_second": {"r²SCAN+rVV10": null, "CCSD(T) on a cluster": 10.8, "HSE06-D3(BJ)": 12.0, "rev-vdW-DF2": null, "RPBE": null, "ωB97M-V on a cluster": 11.0}}]}, {"of": "Backwards from the path's end over the saddle. The molecule can desorb instead, so this doesn't rank gases by how readily they react.", "rates": [{"celsius": 100, "log10_per_second": {"r²SCAN+rVV10": 2.1, "CCSD(T) on a cluster": 0.9, "HSE06-D3(BJ)": 1.0, "rev-vdW-DF2": 2.0, "RPBE": 4.0, "ωB97M-V on a cluster": 1.4}, "spread_in_decades": 1.2}, {"celsius": 200, "log10_per_second": {"r²SCAN+rVV10": 4.3, "CCSD(T) on a cluster": 3.3, "HSE06-D3(BJ)": 3.4, "rev-vdW-DF2": 4.2, "RPBE": 5.7, "ωB97M-V on a cluster": 3.7}, "spread_in_decades": 1.0}, {"celsius": 300, "log10_per_second": {"r²SCAN+rVV10": 5.7, "CCSD(T) on a cluster": 4.9, "HSE06-D3(BJ)": 5.0, "rev-vdW-DF2": 5.6, "RPBE": null, "ωB97M-V on a cluster": 5.2}, "spread_in_decades": 0.8}, {"celsius": 400, "log10_per_second": {"r²SCAN+rVV10": 6.7, "CCSD(T) on a cluster": 6.0, "HSE06-D3(BJ)": 6.1, "rev-vdW-DF2": 6.6, "RPBE": null, "ωB97M-V on a cluster": 6.3}, "spread_in_decades": 0.7}]}]}, "notes": ["A separate search over sites and conformers found no product of this equation alone that lies more than 0.05 eV below this path's.", "HSE06-D3(BJ)'s exact exchange is on VASP's coarser grid (PRECFOCK = Fast). "], "states": {"about": "All of these are r²SCAN+rVV10's, unless a key names another method. An atom's number is its place in the cell, and a bonded neighbour is any atom within about 1.3 times the sum of the covalent radii, which at a saddle can be a mere contact. Energies count from the surface before the step, with any arriving gas far away. An imaginary wavenumber is from DFT's curvature along a direction that the optimiser's model gave, so its size is roughly a lower limit. Stiff vibrations are the harmonic ones above 1300 cm⁻¹, of the atoms around the reacting bonds alone. An atom's moment is that within its Voronoi cell. A slab's gap and edges are those of the whole thin slab at its k-points, surface states and underside included, so they aren't the material's own. Where a molecule has no bound empty level, its LUMO is a state of its box. The dipole is the whole cell's, and is positive where its positive end is on top. Bader's charges are from VASP's smooth valence density, in basins that critic2 found, and in tests lay up to 0.23 e from those of our DFT code (about 6% of Si's, and 10% of H's). ", "in_order": [{"state": "the surface before the step", "is": "a minimum", "lengths_Å": {"Si112–H113": 1.48}, "stiff_vibrations_per_cm": [2229], "bonded_neighbours_Å": {"Si112": "H113 1.48, O104 1.63, N124 1.69, N115 1.76", "H113": "Si112 1.48"}, "bader_charges_e": {"Si112": 3.01, "H113": -0.66}, "gap_eV": {"r²SCAN+rVV10": 4.43, "HSE06-D3(BJ)": 5.27}, "band_edges_from_the_vacuum_eV": {"r²SCAN+rVV10": {"highest_filled": -5.45, "lowest_empty": -1.02}, "HSE06-D3(BJ)": {"highest_filled": -6.13, "lowest_empty": -0.86}}, "dipole_e_Å": 0.43}, {"state": "the arriving gas", "is": "a molecule of NH₂", "stiff_vibrations_per_cm": [1527, 3339, 3430], "bonded_neighbours_Å": {"N132": "H133 1.03, H134 1.03"}, "bader_charges_e": {"N132": -0.76}, "moments_muB": {"molecule": 1.0, "N132": 0.86}, "homo_lumo_gap_eV": {"r²SCAN+rVV10": 3.94, "HSE06-D3(BJ)": 5.16}}, {"state": "the path's start", "is": "a minimum", "energy_eV": -0.35, "lengths_Å": {"N132–H113": 2.23, "Si112–H113": 1.49}, "stiff_vibrations_per_cm": [1497, 2083, 3378, 3494], "bonded_neighbours_Å": {"Si112": "H113 1.49, O104 1.61, N124 1.70, N115 1.75", "H113": "Si112 1.49", "N132": "H134 1.02, H133 1.02"}, "bader_charges_e": {"Si112": 3.02, "H113": -0.63, "N132": -0.92, "sum over the atoms from the gas": -0.01}, "moments_muB": {"cell": 1.0, "N132": 0.79}, "gap_eV": {"r²SCAN+rVV10": 1.56, "HSE06-D3(BJ)": 2.53}, "dipole_e_Å": 0.8}, {"state": "the saddle", "is": "a saddle", "energy_eV": -0.32, "lengths_Å": {"N132–H113": 1.62, "Si112–H113": 1.57}, "angles_deg": {"Si112–H113–N132": 171}, "imaginary_wavenumber_per_cm": 249, "stiff_vibrations_per_cm": [1506, 3401, 3513], "bonded_neighbours_Å": {"Si112": "H113 1.57, O104 1.61, N124 1.70, N115 1.74", "H113": "Si112 1.57", "N132": "H134 1.02, H133 1.02"}, "bader_charges_e": {"Si112": 2.94, "H113": -0.45, "N132": -1.03}, "moments_muB": {"cell": 1.0, "N132": 0.58, "H113": 0.12}, "gap_eV": {"r²SCAN+rVV10": 1.89, "HSE06-D3(BJ)": 2.79}, "dipole_e_Å": 0.82}, {"state": "the path's end", "is": "a minimum", "energy_eV": -1.26, "lengths_Å": {"N132–H113": 1.02, "Si112–H113": 2.81}, "stiff_vibrations_per_cm": [1638, 1669, 3380, 3483, 3554], "bonded_neighbours_Å": {"Si112": "O104 1.63, N124 1.71, N115 1.77", "H113": "N132 1.02", "N132": "H134 1.01, H133 1.02, H113 1.02"}, "bader_charges_e": {"Si112": 2.31, "H113": 0.43, "N132": -1.3}, "moments_muB": {"cell": 1.0, "Si112": 0.52, "H113": 0.11}, "gap_eV": {"r²SCAN+rVV10": 2.11, "HSE06-D3(BJ)": 2.69}, "dipole_e_Å": 0.71}, {"state": "the surface after the step", "is": "a minimum", "bonded_neighbours_Å": {"Si112": "O104 1.63, N124 1.71, N115 1.77"}, "bader_charges_e": {"Si112": 2.3}, "moments_muB": {"cell": 1.0, "Si112": 0.63}, "gap_eV": {"r²SCAN+rVV10": 2.18, "HSE06-D3(BJ)": 2.8}, "band_edges_from_the_vacuum_eV": {"r²SCAN+rVV10": {"highest_filled": -4.43, "lowest_empty": -2.25}, "HSE06-D3(BJ)": {"highest_filled": -4.89, "lowest_empty": -2.09}}, "dipole_e_Å": 0.38}, {"state": "the leaving gas", "is": "a molecule of NH₃", "lengths_Å": {"N132–H113": 1.01}, "stiff_vibrations_per_cm": [1663, 1666, 3449, 3571, 3574], "bonded_neighbours_Å": {"H113": "N132 1.01", "N132": "H113 1.01, H133 1.01, H134 1.01"}, "bader_charges_e": {"H113": 0.42, "N132": -1.24}, "homo_lumo_gap_eV": {"r²SCAN+rVV10": 6.21, "HSE06-D3(BJ)": 6.75}}]}, "structures": {"about": "Positions in Å of the reacting groups and the atoms that hold them, with the vacuum along +z. The slab is periodic in its plane, so two bonded atoms may be printed a cell apart. The minima and saddles are r²SCAN+rVV10's.", "the path's start": "O104 4.89 11.61 14.24; Si112 4.51 11.20 15.76; H113 5.28 9.97 16.11; N115 2.83 10.76 15.92; N124 4.87 12.52 16.77; N132 6.36 8.03 16.00; H133 7.26 8.49 15.86; H134 6.24 7.91 17.01", "the saddle": "O104 4.91 11.62 14.24; Si112 4.57 11.14 15.74; H113 5.38 9.81 15.96; N115 2.89 10.72 15.95; N124 5.01 12.38 16.80; N132 6.25 8.45 15.95; H133 7.17 8.89 15.84; H134 6.13 8.23 16.94", "the path's end": "O104 4.83 11.68 14.28; Si112 4.28 11.86 15.81; H113 6.12 9.76 16.12; N115 2.71 11.05 15.90; N124 4.10 13.50 16.23; N132 6.38 8.82 15.85; H133 7.34 8.82 15.53; H134 6.33 8.24 16.68"}, "notes_on_the_results": {"doubts": ["The radical takes a hydrogen bond from a surface OH at the path's start and at its top saddle. "]}, "run_times": ["search for the lowest product with the learned potential PET-MAD and D3(BJ), 2 runs (134 to 141 atoms): 843 to 885 s each on 16 vCPUs (AMD EPYC).", "first guesses at the step's saddles with the learned potential PET-MAD and D3(BJ) (141 atoms): 659 s on 16 vCPUs (AMD EPYC).", "relaxations with a learned potential, and not DFT (131 atoms): 60 s on one shared H100.", "checks of the proposed structures with the learned potential PET-MAD and D3(BJ) (141 atoms): 99 s on 8 vCPUs (AMD EPYC).", "single points of a molecule or a capped cluster in HSE06-D3(BJ), ωB97M-V, r²SCAN+rVV10, in a triple-zeta basis, in PySCF, 7 runs (3 to 13 atoms): 13 to 192 s each on 8 vCPUs (AMD EPYC, Intel Xeon).", "CCSD(T) of a molecule or a capped cluster in a triple-zeta basis, with MP2 in a quadruple-zeta one, in PySCF, 3 runs (3 to 10 atoms): 9 to 38 s each on 8 vCPUs (AMD EPYC, Intel Xeon).", "CCSD(T) of a molecule or a capped cluster in a triple-zeta basis, with MP2 in a quadruple-zeta one, in PySCF, 4 runs (9 to 13 atoms): 134 to 211 s each on 16 vCPUs (AMD EPYC)."]}